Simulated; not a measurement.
{"formula": "Ba3MgNb2O9", "space_group": "P-3m1", "property": "pair of antisites", "of": {"defect": "Mg and Nb on each other's sites", "charge": 0}, "method": {"name": "r²SCAN supercell, relaxed in a fixed cell", "program": "dft", "known_error": "It wasn't checked against measurement; in our tests larger cells changed it by up to 0.52 eV, and may change it by more where the two atoms aren't neighbours or leave their sites."}, "notes": ["Two nearby atoms of unlike elements, from among Ba, Mg and Nb, were exchanged in a supercell of 90 atoms that repeats every 10.0 Å, and all atoms were relaxed in the fixed cell.", "Only the neutral defect was calculated, though in a crystal with a gap a charged one may cost less.", "An element's sites are numbered in the order in which the structure lists them.", "The remaining notes are on the crystal's structure and ground state.", "In a wide-gap oxide of Ti, V, Nb, Ta, Mo or W, the gap in r²SCAN is typically 0 to 15% below the measured edge of absorption, by our tests."], "structure": {"cell": {"a": 5.785, "c": 7.1}, "sites": [["Ba", "1a", 0, 0, 0], ["Ba", "2d", "1/3", "2/3", 0.3331], ["Mg", "1b", 0, 0, 0.5], ["Nb", "2d", "1/3", "2/3", 0.8212], ["O", "3e", 0.5, 0, 0], ["O", "6i", 0.1718, 0.8282, 0.6745]], "relaxed_in": "r²SCAN", "starting_structure": "a measured one from the Crystallography Open Database"}, "values": {"energy_to_exchange_two_nearby_atoms_eV": 1.58}, "ground_state": {"method": "r²SCAN", "program": "dft", "energy_above_hull_meV_per_atom": 0, "magnetic_order": "none"}, "notes_on_the_results": {"notes": ["The cheapest pair is Mg–Nb (4.04 Å), whose exchange takes 1.58 eV.", "The mean distance to the atoms that were nearest to each site goes from 2.12 to 2.00 Å with Nb on Mg's site (6 O, which end at 1.88 to 2.09 Å) and from 2.01 to 2.13 Å with Mg on Nb's site (6 O, which end at 2.04 to 2.20 Å).", "The crystal's gap in r²SCAN is 3.30 eV, and the swap leaves 8.0 electrons in it, about 0.5 eV above the valence band. Further filled levels lie up to about 0.1 eV above the valence band.", "A learned potential (PET-OMat) gave DFT its first guess, and found no other low minimum by pushing the atoms around this pair, leaving aside any in which it goes back. Further pairs were relaxed only with that potential, which puts Ba2–Mg (3.54 Å), Ba1–Mg (3.55 Å), Ba2–Nb (3.52 Å) and 3 more higher, though it can misrank them."]}, "run_times": {"this_property": ["The learned potential PET-OMat, relaxations of a supercell with an antisite pair (90 atoms, 7 defect positions): 84 s on 16 vCPUs (AMD EPYC).", "r²SCAN relaxation in a fixed cell, 2 runs (90 atoms, 2×2×2 k-mesh): 48 s (7 steps) and 51 s (8 steps) on 16 vCPUs (Intel Xeon).", "r²SCAN single point, 3 runs (90 atoms): from 24 s to 36 s (both of those: 2×2×2 k-mesh, spin-polarised) on 16 vCPUs (AMD EPYC), summing to 94 s.", "r²SCAN single point, 2 runs (15 atoms): 10 s (48 k-points) and 13 s (108 k-points) on 4 vCPUs (Intel Xeon).", "Together these used 75 vCPU-minutes.", "Its runs, timed or not, include those on the perfect crystal."]}}